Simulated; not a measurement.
{"property": "adsorption energy", "adsorbate": "ClF3", "adsorbate_name": "chlorine trifluoride", "adsorbate_formula": "ClF3", "surface": "bare cubic TaN(100), distorted", "series": ["Adsorption of fluorinating gases on bare cubic TaN(100), distorted, changing the gas", "Adsorption of the compounds MF3 on bare cubic TaN(100), distorted, changing the central atom M"], "definition": "The energy of the slab with one adsorbate, less those of the relaxed clean slab and the free adsorbate, so that a negative one means binding. It has no zero-point, thermal or spin–orbit term.", "method": "Plane-wave PAW DFT, with a dipole correction and Gaussian smearing of 0.2 eV, extrapolated to none. r²SCAN+rVV10 relaxed the slabs at a cutoff of 570 eV with a Γ-centred 3×3 mesh. rev-vdW-DF2 and vdW-DF2 each relaxed the lowest structure and its references again, with no search of its own (so a looser form may be lower in it) and with the slab scaled to its own lattice, at 510 eV (570 for vdW-DF2). The free adsorbate is in a box, at Γ with 0.01 eV of smearing. The DFT code's cutoffs are the middle of a smooth edge, and its single points have its search for lower electronic states. The slab's runs have no spin.", "slab": "The slab was cut from the bulk crystal, with 3 atomic layers. The lowest is held at the bulk's places. The best arrangements from annealing with the learned potential PET-MAD-S were at most 0.01 eV lower in DFT. Its cell has 48 Ta and 48 N, and one adsorbate on one side, which is 0.65 per nm².", "search": "The learned potential PET-MAD with D3 and another learned potential proposed poses from 208 starts and 48 further moves. DFT took a few steps in 5 trials, and went on to relax 3. The search was for the whole molecule, and didn't look for its reactions, whose products may lie much lower. Starts were put in contact, so a barrier may lie between the gas and a structure here.", "known_errors": "Against 5 measured energies of small molecules on RuO₂, IrO₂ and TiN, r²SCAN+rVV10 failed our check. It missed them by 0.47 eV on average (41% of their mean), mostly binding too strongly. The other methods' errors in the energies were 31% in rev-vdW-DF2, 17% in vdW-DF2 and 36% in RPBE. None of those adsorbates split or took the slab's atoms. Against the RPA on its own structures, on Cu, Ru, Mo and TiN, r²SCAN+rVV10 bound molecules more strongly by 0.42 eV on average (44%, in 38 cases), and atoms and radicals by 0.45 eV (12%, in 17). rev-vdW-DF2 did so by 21% and 13%. In 70 random cases, two searches that were at least as thorough as this one differed by over 0.05 eV in five (by up to 1.2 eV, or about 50%), and in a sixth only one of them found a minimum with the molecule whole. So a lower structure is missed in a few per cent or more. In 25 cases, 1.3 to 2 times the area moved the energy by 0.02 eV on average (1%), and 0.19 at most. On ten metallic faces two more held layers moved CO's and O's energies by 0.06 eV on average (2%), and by 0.13 at most. ", "notes": ["Real cubic TaN has vacancies. This perfect, thin slab distorts, which lifts one top N in four and lowers the energy by about 0.17 eV for each top Ta. That pattern is this cell's, not a measured one, and an adsorbate can change it.", "The energies here count from a higher, metastable form."], "outcome": "No start stayed whole when DFT relaxed it, even one that began with no bond to the surface, so there is no value for the whole adsorbate. The rest is for the lowest product of those starts or of the same at other sites, which needn't be the lowest that there is.", "energy_of_that_product_eV": {"r²SCAN+rVV10": -15.83, "rev-vdW-DF2": -14.55, "vdW-DF2": -15.16}, "in_r²SCAN+rVV10": {"geometry": {"about": "A bond here is a distance within 0.4 Å of the sum of two covalent radii, or 0.3 Å with H.", "binding": "It is split into Cl (bonded to the surface's Ta) and 3 × F (bonded to the surface's Ta). Within the adsorbate 3 Cl–F bonds opened.", "bonds_to_the_surface": {"adsorbate F (which had bonds to 1 Cl) to surface Ta (which had 5 N among its neighbours)": {"ang": [1.9, 1.9, 1.9], "bond_index_ICOBI": [0.76, 0.76, 0.76]}, "adsorbate Cl (which had bonds to 3 F) to surface Ta (which had 5 N among its neighbours)": {"ang": [2.38], "bond_index_ICOBI": [0.75]}}, "height_of_its_lowest_F_over_the_outermost_N_ang": 1.6, "largest_move_in_the_slab_but_for_H_ang": {"N": 0.33}}, "rVV10's_term_within_the_whole_eV": -0.27, "bader_charges_e": {"net_on_the_adsorbate's_atoms": -2.72, "at_its_closest_bonds_before_and_after": {"adsorbate F (which had bonds to 1 Cl)": [-0.37, -0.69], "adsorbate Cl (which had bonds to 3 F)": [1.31, -0.65], "surface Ta (which had 5 N among its neighbours)": [1.82, 2.25]}}, "dipole_of_the_free_adsorbate_debye": 0.57, "work_function_clean_and_covered_eV": [3.35, 4.54], "d_band_centre_of_the_clean_site_from_the_fermi_level_eV": {"Ta": 0.56}, "other_relaxed_structures": [{"binding": "It is split into Cl (bonded to the surface's Ta) and 3 × F (bonded to the surface's Ta). Within the adsorbate 3 Cl–F bonds opened.", "energy_from_the_same_zero_eV": -15.65}], "structure": {"about": "In Å, from the slab's nearest atom, with z along the outward normal.", "cell_ang": [[12.409, 0.0, 0.0], [0.0, 12.409, 0.0], [0.0, 0.0, 26.0]], "adsorbate": ["Cl 6.47 0.01 2.30", "F 3.10 3.08 1.89", "F 0.17 -0.04 1.89", "F 3.08 -3.17 1.89"], "nearest_atoms_of_the_slab": ["Ta 0.00 0.00 0.00", "Ta 3.28 3.10 0.00", "Ta 3.27 -3.13 0.00", "Ta 6.24 -0.10 -0.07", "N 4.85 4.61 0.27", "N -1.56 1.52 0.26", "N 4.83 -1.67 0.16", "N 4.72 -4.78 0.12", "N 1.61 4.58 -0.11", "N 1.62 -1.65 -0.13", "N -1.45 -1.67 0.08", "N 1.62 -4.76 -0.09", "N 1.65 1.47 -0.14", "N 4.69 1.45 0.03", "N 7.84 1.51 -0.12", "N 7.90 -1.65 -0.12", "Ta 3.28 6.00 -0.21", "Ta 0.00 2.92 -0.22", "Ta 3.28 -0.21 -0.24", "Ta -2.90 -0.08 -0.22", "Ta 6.19 3.01 -0.22", "Ta -0.03 -3.31 -0.20", "Ta 6.23 -3.25 -0.23"]}}, "as_the_other_functionals_relaxed_it": {"rev-vdW-DF2": {"lattice_longer_by_percent": 0.4, "bond_from_its_F_to_Ta_ang": 1.91}, "vdW-DF2": {"lattice_longer_by_percent": 2.9, "bond_from_its_F_to_Ta_ang": 1.93}}, "orbital_levels_from_the_vacuum_eV": {"about": "An empty level within 1.2 eV of the vacuum is left out.", "r²SCAN+rVV10": {"free_adsorbate": {"highest_filled": -8.42, "lowest_empty": -4.98}}}, "runs_below": "They are those on the slab with its adsorbate, and any that ran out of memory. The references' had like inputs, and are left out with their warnings. The first steps were stopped after six on purpose, which the DFT code can call a failure.", "run_times": ["run in the DFT code that needed more memory, 11 runs: 126 to 282 s each on 8 vCPUs (AMD EPYC).", "relaxations with a learned potential, and not DFT (100 atoms): 30 s on one shared H100.", "search for poses with the learned potential PET-MAD-S 1.6.0 and D3 (100 atoms): 1,049 s on 16 vCPUs (AMD EPYC).", "r²SCAN+rVV10 first steps from several poses in the DFT code, 2 runs (100 atoms): 388 to 1,610 s each on 16 vCPUs (AMD EPYC).", "r²SCAN+rVV10 relaxation, 3 runs (100 atoms): 740 to 1,287 s each on 16 vCPUs (AMD EPYC).", "r²SCAN+rVV10 single point, 2 runs (100 atoms): 399 to 814 s each on 16 vCPUs (AMD EPYC).", "rev-vdW-DF2 relaxation (100 atoms): 334 s on 16 vCPUs (AMD EPYC).", "rev-vdW-DF2 single point (100 atoms): 104 s on 16 vCPUs (AMD EPYC).", "vdW-DF2 relaxation (100 atoms): 637 s on 16 vCPUs (AMD EPYC).", "vdW-DF2 single point (100 atoms): 169 s on 16 vCPUs (AMD EPYC)."]}